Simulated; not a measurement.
{"material": "amorphous Ti₄₅Ni₃₂Ta₂₃", "family": "amorphous metals", "design": {"base": "Ti", "second": "Ta", "second_percent": 23, "third": "Ni", "third_percent": 32, "fourth": null, "fourth_percent": 0}, "nominal_atomic_percent": {"Ni": 32.0, "Ta": 23.0, "Ti": 45.0}, "method": "One cell of this glass, which learned potentials quenched from the melt and DFT then relaxed. One cell's values scatter about the glass's. So fast a quench leaves more disorder than a real glass has, and the composition may really crystallise or unmix. VASP then calculated the cells in r²SCAN at one k-point, without spin. A cell counts as relaxed if no force is over 0.15 eV/Å. For the moduli, our DFT code relaxed the atoms of this cell further, to a tolerance of 0.01 eV/Å, in r²SCAN at one k-point, at VASP's volume and with spin treated as in VASP. No atom moved by more than 0.06 Å. Our DFT code then relaxed the atoms again under each of six strains, at ±1%. A cell gives no moduli if an atom then moves by over 0.15 Å. One k-point is coarse for a metal, so a finer mesh could move the moduli either way. The moduli are Voigt's averages, an upper bound. Neighbours are counted within the mean of their solid-angle shells, and their means are over the atoms. The mean bond length averages each kind of bond's median. The formation energy is from the elements' crystals and molecules, whose runs had their own cutoff and k-meshes, with no correction.", "check_against_measurements": {"summary": "Against measurements on amorphous metals, this method's mean error, and its root-mean-square error in a change, were: density 3% high and 9% (31 cases); Young's modulus 9% low and 17% (58 cases, and 2 with no value). Over amorphous materials of all sorts, they were 1% high and 2% for 50 bond lengths, and 1% high and 13% for 53 coordination numbers. No formation energy or thermal conductivity was compared. Magnetisations were compared almost only for alloys rich in Fe, Co and Ni. The spins start parallel, so a dilute alloy can keep a moment here and really be no ferromagnet, as Co₄₅Y₅₅ did, with 0.12 T. Moduli for which DFT relaxed the atoms under strain, as here, weren't compared with measurements. In those that were, a learned potential proposed how the atoms shift, which relaxes them less fully, and so gives stiffer values. So this record's method is probably further below measured moduli, on average, than that comparison shows.", "properties": {"density": {"bar": "missed, with an error in a change of 9%, against a bar of 5.5% and 80% for predicting no change", "least_change_taken_as_resolved": "10%"}, "Young's modulus": {"bar": "unchecked", "least_change_taken_as_resolved": "22%"}}}, "atoms_in_the_cell": {"Ni": 31, "Ta": 22, "Ti": 44}, "density_g_per_cm3": 8.923, "youngs_modulus_gpa": 100.946, "mean_coordination": 12.577, "mean_bond_length_angstrom": 2.795, "formation_energy_ev_per_atom": -0.12, "bulk_modulus_gpa": 157.071, "shear_modulus_gpa": 36.236, "failures": [], "structure_from_the_learned_potential": {"cubic_cell_side_angstrom": 11.394, "positions_angstrom": {"Ni": [[3.825, 4.119, 1.539], [5.055, 4.535, 3.831], [7.373, 7.9, 5.686], [5.379, 7.529, 9.421], [3.049, 2.949, 8.101], [3.879, 0.899, 2.717], [4.592, 7.598, 2.366], [3.876, 1.769, 10.128], [1.357, 4.848, 4.464], [6.165, 9.08, 3.789], [4.577, 11.313, 0.394], [5.121, 11.362, 4.869], [1.467, 9.948, 3.989], [0.852, 9.46, 6.321], [2.145, 10.619, 1.4], [10.374, 9.688, 4.379], [5.929, 9.557, 1.345], [5.423, 3.83, 10.77], [9.676, 9.957, 10.963], [11.245, 3.386, 10.593], [2.196, 8.309, 2.357], [5.34, 2.592, 8.192], [10.476, 5.56, 3.965], [4.157, 2.128, 6.028], [1.538, 0.316, 7.434], [9.189, 0.241, 7.077], [9.423, 6.527, 6.199], [8.031, 2.212, 8.104], [7.086, 8.796, 8.001], [8.669, 4.199, 6.765], [2.438, 6.435, 0.709]], "Ta": [[6.462, 4.678, 1.773], [8.324, 2.02, 5.37], [0.822, 8.629, 11.019], [4.878, 6.205, 0.005], [2.501, 10.846, 10.198], [9.593, 7.699, 0.716], [11.247, 10.427, 8.742], [9.673, 1.37, 9.822], [9.711, 4.842, 8.974], [1.487, 2.635, 6.128], [9.417, 4.961, 1.678], [8.373, 9.633, 2.196], [8.011, 2.559, 2.547], [8.039, 0.365, 0.489], [0.964, 4.049, 1.931], [0.338, 6.748, 2.164], [8.013, 4.868, 4.365], [10.604, 2.985, 4.086], [0.956, 0.994, 2.961], [7.741, 6.027, 10.757], [1.201, 4.595, 8.491], [9.588, 8.971, 6.746]], "Ti": [[2.706, 4.178, 10.771], [3.848, 0.511, 7.863], [3.739, 8.764, 0.242], [3.549, 4.601, 5.839], [2.742, 9.244, 7.838], [11.144, 4.957, 6.285], [2.913, 2.903, 3.596], [7.031, 7.25, 1.922], [4.314, 4.928, 8.629], [5.724, 2.358, 4.194], [7.48, 6.502, 7.719], [2.464, 1.729, 0.787], [0.099, 0.072, 0.103], [8.113, 3.199, 11.212], [5.673, 6.695, 4.537], [7.151, 8.763, 10.84], [5.484, 2.115, 1.126], [6.517, 0.128, 2.859], [10.545, 2.426, 7.42], [6.202, 4.081, 6.365], [0.191, 7.334, 8.117], [2.15, 6.612, 6.763], [5.425, 9.528, 6.363], [11.278, 9.538, 2.162], [9.492, 7.962, 9.362], [6.348, 1.25, 9.893], [2.656, 6.895, 9.59], [8.205, 10.631, 8.943], [4.001, 9.971, 2.914], [7.928, 10.39, 5.11], [2.731, 0.111, 5.171], [9.136, 7.616, 3.856], [9.612, 0.425, 3.159], [0.095, 5.886, 10.872], [3.267, 8.366, 4.962], [4.733, 7.109, 7.117], [1.221, 1.789, 9.389], [6.438, 0.748, 6.898], [11.15, 0.267, 5.602], [3.035, 5.916, 3.152], [0.448, 7.561, 4.885], [10.404, 2.229, 1.194], [5.158, 10.017, 9.334], [7.007, 4.143, 8.964]]}}, "structure_relaxed_by_dft": {"cubic_cell_side_angstrom": 11.374, "positions_angstrom": {"Ni": [[3.812, 4.122, 1.524], [5.148, 4.851, 3.629], [7.427, 8.173, 5.889], [5.18, 7.528, 9.549], [3.006, 2.911, 8.074], [3.856, 0.892, 2.741], [4.662, 7.543, 2.491], [3.837, 1.679, 10.075], [1.434, 4.808, 4.583], [6.18, 9.073, 3.866], [4.484, 11.221, 0.473], [5.071, 11.268, 4.902], [1.525, 9.928, 3.946], [0.927, 9.479, 6.311], [2.137, 10.559, 1.39], [10.419, 9.748, 4.315], [5.884, 9.504, 1.428], [5.306, 3.698, 10.698], [9.605, 9.929, 10.987], [11.056, 3.386, 10.418], [2.216, 8.253, 2.33], [5.251, 2.623, 8.152], [10.51, 5.537, 3.952], [4.162, 2.138, 5.942], [1.502, 0.369, 7.442], [9.097, 0.267, 7.019], [9.415, 6.534, 6.172], [8.026, 2.201, 8.107], [7.021, 8.476, 8.368], [8.672, 4.14, 6.719], [2.361, 6.341, 0.74]], "Ta": [[6.553, 4.515, 1.616], [8.362, 2.07, 5.25], [0.807, 8.573, 10.962], [4.796, 6.114, 0.107], [2.423, 10.836, 10.191], [9.489, 7.656, 0.647], [11.195, 10.378, 8.729], [9.582, 1.221, 9.786], [9.639, 4.906, 8.917], [1.49, 2.65, 6.108], [9.453, 4.913, 1.601], [8.377, 9.596, 2.229], [8.05, 2.49, 2.438], [7.799, 0.226, 0.391], [1.025, 4.165, 2.022], [0.235, 6.765, 2.151], [8.062, 4.842, 4.269], [10.647, 2.965, 4.047], [0.96, 0.969, 2.918], [7.609, 6.093, 10.615], [1.188, 4.6, 8.449], [9.654, 9.0, 6.684]], "Ti": [[2.661, 4.129, 10.699], [3.838, 0.432, 7.791], [3.701, 8.682, 0.273], [3.676, 4.572, 5.796], [2.747, 9.178, 7.918], [11.079, 4.954, 6.271], [2.948, 2.93, 3.565], [7.027, 7.107, 2.058], [4.312, 4.999, 8.616], [5.729, 2.562, 4.069], [7.451, 6.327, 7.513], [2.444, 1.721, 0.786], [0.042, 0.003, 0.12], [8.169, 3.132, 11.117], [5.926, 6.723, 4.752], [7.052, 8.719, 10.924], [5.478, 2.008, 1.063], [6.441, 0.123, 2.896], [10.538, 2.427, 7.451], [6.237, 4.063, 6.326], [0.178, 7.295, 8.132], [2.215, 6.628, 6.679], [5.651, 9.673, 6.635], [11.282, 9.467, 2.146], [9.456, 7.991, 9.291], [6.33, 1.252, 9.766], [2.594, 6.832, 9.582], [8.1, 10.496, 8.81], [3.973, 9.909, 2.901], [7.99, 10.521, 5.045], [2.715, 0.179, 5.135], [9.117, 7.623, 3.914], [9.674, 0.43, 2.99], [0.075, 5.815, 10.852], [3.438, 8.537, 5.115], [4.77, 7.184, 7.186], [1.169, 1.777, 9.411], [6.419, 1.004, 6.697], [11.062, 0.31, 5.587], [2.996, 6.069, 3.296], [0.514, 7.605, 4.87], [10.625, 2.303, 1.124], [5.082, 10.037, 9.508], [6.953, 4.102, 9.001]]}}, "run_times": ["tight r²SCAN relaxation in our DFT code, 6 runs (97 to 103 atoms): 53 to 169 s each on 16 vCPUs (AMD EPYC).", "r²SCAN relaxations in our DFT code at a strain of each sign, 27 runs (97 to 103 atoms): 99 to 265 s each on 16 vCPUs (AMD EPYC, Intel Xeon)."]}